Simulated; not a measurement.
{"formula": "BC20BrF14", "space_group": "P-1", "property": "electric field gradients and quadrupole couplings", "method": {"name": "r²SCAN+rVV10", "program": "dft", "known_error": "In our tests on 74 crystals, 83 quadrupole couplings of various elements lay typically 10% from the measured ones, and within 25% four times in five, though small ones can be far off."}, "notes": ["The gradients are for atoms at rest. Vzz is the tensor's principal value of largest size. A coupling is the size of eQVzz/h, for the isotope's tabulated quadrupole moment Q (Stone, IAEA, INDC(NDS)-0833, 2021). A site's number counts its element's sites in the structure's order."], "caution": "Some of these results are doubtful; see the notes after them.", "structure": {"cell": {"a": 8.938, "b": 9.943, "c": 10.822, "alpha": 70.92, "beta": 79.24, "gamma": 86.48}, "sites": [["B", "2i", 0.1985, 0.1803, 0.0783], ["C", "2i", 0.0369, 0.7509, 0.9912], ["C", "2i", 0.0504, 0.8272, 0.5789], ["C", "2i", 0.0595, 0.7736, 0.8469], ["C", "2i", 0.0799, 0.1881, 0.2004], ["C", "2i", 0.0821, 0.1601, 0.3328], ["C", "2i", 0.1098, 0.2216, 0.9599], ["C", "2i", 0.1522, 0.3734, 0.7207], ["C", "2i", 0.1595, 0.7063, 0.0685], ["C", "2i", 0.1706, 0.2449, 0.8195], ["C", "2i", 0.1865, 0.7951, 0.6247], ["C", "2i", 0.1914, 0.7703, 0.7593], ["C", "2i", 0.1929, 0.7809, 0.1491], ["C", "2i", 0.2155, 0.3974, 0.5885], ["C", "2i", 0.2464, 0.5852, 0.0676], ["C", "2i", 0.2549, 0.1404, 0.7769], ["C", "2i", 0.301, 0.2918, 0.5503], ["C", "2i", 0.31, 0.7405, 0.2213], ["C", "2i", 0.3195, 0.1613, 0.6452], ["C", "2i", 0.3618, 0.541, 0.1411], ["C", "2i", 0.3941, 0.6196, 0.2176], ["Br", "2i", 0.4081, 0.1377, 0.0721], ["F", "2i", 0.0448, 0.8473, 0.4518], ["F", "2i", 0.077, 0.4814, 0.7527], ["F", "2i", 0.1139, 0.8978, 0.1551], ["F", "2i", 0.1979, 0.5235, 0.4979], ["F", "2i", 0.208, 0.1171, 0.3842], ["F", "2i", 0.2161, 0.506, -0.0034], ["F", "2i", 0.2707, 0.0121, 0.8652], ["F", "2i", 0.3139, 0.7851, 0.5437], ["F", "2i", 0.3276, 0.743, 0.7946], ["F", "2i", 0.3446, 0.8172, 0.2919], ["F", "2i", 0.365, 0.3163, 0.4242], ["F", "2i", 0.3973, 0.0577, 0.6095], ["F", "2i", 0.4424, 0.4253, 0.1378], ["F", "2i", 0.4925, 0.419, 0.7146]], "relaxed_in": "r²SCAN+rVV10", "starting_structure": "a measured one from the Crystallography Open Database"}, "values": {"sites": {"B": {"Vzz_1e21_V_per_m2": 3.5, "asymmetry": 0.55, "isotope": "11B", "quadrupole_coupling_size_MHz": 3.44, "highest_NQR_line_MHz": 1.8}, "C1": {"Vzz_1e21_V_per_m2": 2.58, "asymmetry": 0.68}, "C2": {"Vzz_1e21_V_per_m2": 4.22, "asymmetry": 0.46}, "C3": {"Vzz_1e21_V_per_m2": 1.62, "asymmetry": 0.54}, "C4": {"Vzz_1e21_V_per_m2": 1.99, "asymmetry": 0.9}, "C5": {"Vzz_1e21_V_per_m2": -3.79, "asymmetry": 0.91}, "C6": {"Vzz_1e21_V_per_m2": -2.3, "asymmetry": 0.93}, "C7": {"Vzz_1e21_V_per_m2": 4.14, "asymmetry": 0.56}, "C8": {"Vzz_1e21_V_per_m2": 0.76, "asymmetry": 0.31}, "C9": {"Vzz_1e21_V_per_m2": 1.06, "asymmetry": 0.12}, "C10": {"Vzz_1e21_V_per_m2": 3.75, "asymmetry": 0.75}, "C11": {"Vzz_1e21_V_per_m2": 3.83, "asymmetry": 0.78}, "C12": {"Vzz_1e21_V_per_m2": 4.07, "asymmetry": 0.6}, "C13": {"Vzz_1e21_V_per_m2": 4.37, "asymmetry": 0.37}, "C14": {"Vzz_1e21_V_per_m2": 4.05, "asymmetry": 0.62}, "C15": {"Vzz_1e21_V_per_m2": 4.13, "asymmetry": 0.6}, "C16": {"Vzz_1e21_V_per_m2": 3.96, "asymmetry": 0.55}, "C17": {"Vzz_1e21_V_per_m2": 4.03, "asymmetry": 0.44}, "C18": {"Vzz_1e21_V_per_m2": 4.02, "asymmetry": 0.44}, "C19": {"Vzz_1e21_V_per_m2": 4.06, "asymmetry": 0.44}, "C20": {"Vzz_1e21_V_per_m2": 4.0, "asymmetry": 0.6}, "Br": {"Vzz_1e21_V_per_m2": 40.6, "asymmetry": 0.7, "Vzz_axis": "towards a neighbouring B", "isotope": "79Br", "quadrupole_coupling_size_MHz": 303, "highest_NQR_line_MHz": 163}, "F1": {"Vzz_1e21_V_per_m2": 28.8, "asymmetry": 0.15}, "F2": {"Vzz_1e21_V_per_m2": 28.5, "asymmetry": 0.15}, "F3": {"Vzz_1e21_V_per_m2": 28.6, "asymmetry": 0.16}, "F4": {"Vzz_1e21_V_per_m2": 29.1, "asymmetry": 0.11}, "F5": {"Vzz_1e21_V_per_m2": 27.9, "asymmetry": 0.19}, "F6": {"Vzz_1e21_V_per_m2": 28.5, "asymmetry": 0.14}, "F7": {"Vzz_1e21_V_per_m2": 28.5, "asymmetry": 0.15}, "F8": {"Vzz_1e21_V_per_m2": 28.8, "asymmetry": 0.2}, "F9": {"Vzz_1e21_V_per_m2": 28.3, "asymmetry": 0.16}, "F10": {"Vzz_1e21_V_per_m2": 29.2, "asymmetry": 0.12}, "F11": {"Vzz_1e21_V_per_m2": 29.2, "asymmetry": 0.14}, "F12": {"Vzz_1e21_V_per_m2": 29.3, "asymmetry": 0.14}, "F13": {"Vzz_1e21_V_per_m2": 29.1, "asymmetry": 0.14}, "F14": {"Vzz_1e21_V_per_m2": 28.9, "asymmetry": 0.16}}}, "ground_state": {"method": "r²SCAN+rVV10", "program": "dft", "energy_above_hull_meV_per_atom": 418, "magnetic_order": "none"}, "notes_on_the_results": {"notes": ["By Löwdin's projections, Br's p orbital along the axis of Vzz holds 1.42 electrons, and the two across it 1.85 each on average. These counts move charge from anions to cations, so they compare only between sites with like neighbours, and to about 0.03 electron. In our tests such counts followed large changes of a gradient, but not always those of about 10%.", "Where the asymmetry is near 1, Vzz's sign and axis say little.", "The remaining notes are on the crystal's structure and ground state.", "Its volume ends 5% smaller than in the measured structure from which it began. The calculation leaves out thermal and zero-point expansion.", "In our tests on crystals of molecules, so narrow a gap in r²SCAN+rVV10 was typically 25 to 40% narrower than HSE06's, which may itself be too narrow."]}, "run_times": {"this_property": ["r²SCAN+rVV10 single point with electric field gradients (72 atoms, 48 k-points): 44 s on 16 vCPUs (Intel Xeon).", "r²SCAN+rVV10 single point (72 atoms, 48 k-points): 2.1 min on 16 vCPUs (Intel Xeon).", "Together these used 45 vCPU-minutes."]}}